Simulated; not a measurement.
{"formula": "TaVRu", "space_group": "P4/nmm", "property": "orbital make-up of the electronic states", "method": {"name": "r²SCAN, with Löwdin's projections of the states", "program": "our DFT code", "known_error": "In our tests on 61 crystals, our DFT code and VASP agreed within 0.05 eV on a centre and 1 point on a share nine times in ten, but another choice of orbitals often changes a share by 10 to 60% of itself, and typically moves a centre by 0.1 eV, or by 0.3 for an early metal's d and 0.7 for a metal's p."}, "notes": ["Our DFT code projects the states on free atoms' orbitals, made orthogonal by Löwdin's method, and our own script averages over energy, so counts and shares are approximate.", "A shell's centre is the mean energy of the middle 80% of its filled states, over all its element's atoms, and its marks are the means around their 10% and 90% points. Its count includes its share of the bonds, so a formally empty shell has one too.", "Energies are from the Fermi level, and states are counted down to −12 eV, or −17 for Ta 5d and V 3d. A shell may have gaps between its marks, so its centre is a mean and needn't be a level. Weight in a distant band can pull a mark far out, and the centre too.", "Densities of states are of both spins, and are converged to about 5%, except beside narrow peaks and in dips. Those at the Fermi level are averaged over about 0.1 eV, so beside a steep edge they take in its tail.", "The rest of the states lies in shells that aren't named, such as most elements' outer s, or in no orbital, as between the atoms. Most metals' empty p shells aren't projected on, so their neighbours' counts and shares take in part of that weight.", "These states are calculated without spin–orbit coupling, which would split Ta 5d."], "caution": "The crystal's structure or ground state is in some doubt; see the notes after the results.", "structure": {"origin_choice": 2, "cell": {"a": 3.074, "c": 9.482}, "sites": [["Ta", "2c", 0.25, 0.25, 0.0971], ["V", "2c", 0.25, 0.25, 0.428], ["Ru", "2c", 0.25, 0.25, 0.736]], "relaxed_in": "r²SCAN", "starting_structure": "a calculated one from the Alexandria database"}, "values": {"filled_shells": {"Ta 5d": {"electrons_per_atom": 3.9, "centre_eV": -3.03, "lower_mark_eV": -5.2, "upper_mark_eV": -1.0}, "V 3d": {"electrons_per_atom": 3.9, "centre_eV": -2.08, "lower_mark_eV": -4.2, "upper_mark_eV": -0.5}, "Ru 4d": {"electrons_per_atom": 7.3, "centre_eV": -3.41, "lower_mark_eV": -5.0, "upper_mark_eV": -1.7}}, "states_at_the_fermi_level_per_eV_per_atom": 0.57, "mean_states_per_eV_per_atom_in_ranges_from_the_fermi_level": {"−1.5 to 0 eV": 0.67, "−0.3 to 0 eV": 0.54, "0 to 0.3 eV": 0.78, "0 to 1.5 eV": 1.3}, "shares_at_the_fermi_level_percent": {"V 3d": 53, "Ru 4d": 21, "Ta 5d": 17, "the rest": 10}, "states_at_the_fermi_level_per_eV_per_atom_of_its_element": {"Ta 5d": 0.28, "V 3d": 0.9, "Ru 4d": 0.35}}, "ground_state": {"method": "r²SCAN", "program": "our DFT code", "energy_above_hull_meV_per_atom": 56, "magnetic_order": "ferromagnetic", "kind_of_order_is_decided_in_this_method": false}, "notes_on_the_results": {"notes": ["Within 1.5 eV of the Fermi level the density of states, per eV and atom and averaged over about 0.1 eV, is highest (1.99) at +1.10 eV. Within 1.5 eV of the Fermi level it is lowest (0.45) at −0.45 eV.", "The remaining notes are on the crystal's structure and ground state.", "The magnetic order is undecided, since the lowest states are too close to rank with confidence. DFT often gives a metal weak moments that the real one lacks, so this one's may not be real."]}, "run_times": {"this_property": ["Our DFT code, r²SCAN single point with density of states (6 atoms, 576 k-points, 3,087-point k-mesh for the density of states, spin-polarised): 29 s on 16 vCPUs (Intel Xeon)."]}}